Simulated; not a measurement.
{"formula": "Ac2ZnSnO6", "space_group": "P2_1/c", "property": "Bader charges", "method": {"name": "r²SCAN, with Bader's analysis of the density", "program": "our DFT code", "known_error": "In our tests on over 100 crystals, our DFT code's and VASP's mean charges of an element differed by 0.01 e in the median, and by about 0.3 e at most, in perchlorates, where our DFT code's match a calculation with all the electrons."}, "notes": ["A Bader charge is not an oxidation state: in a salt it's usually smaller, and in an alloy it also counts how the atoms share the space.", "Our own script averages the atoms' charges, and gives any maximum of the density on a bond between two like atoms of a non-metal or metalloid to those atoms.", "The values leave out spin–orbit coupling.", "The remaining notes are on the crystal's structure and ground state.", "The gap in r²SCAN is typically 20 to 30% too narrow, by our tests."], "values": {"mean_charges_e": {"Zn": 1.37, "Ac": 2.28, "Sn": 2.5, "O": -1.41}, "mean_basin_volumes_Å3": {"Zn": 8.6, "Ac": 20.6, "Sn": 9.5, "O": 12.9}}, "structure": {"cell": {"a": 5.786, "b": 5.79, "c": 10.006, "beta": 125.27}, "sites": [["Zn", "2a", 0, 0, 0], ["Ac", "4e", 0.2429, 0.0291, 0.7495], ["Sn", "2d", 0.5, 0, 0.5], ["O", "4e", 0.1822, 0.2158, 0.4603], ["O", "4e", 0.2446, 0.721, 0.4594], ["O", "4e", 0.3275, 0.0161, 0.2531]], "relaxed_in": "r²SCAN", "starting_structure": "a calculated one from the Alexandria database"}, "ground_state": {"method": "r²SCAN", "program": "our DFT code", "energy_above_hull_meV_per_atom": 0, "magnetic_order": "none"}, "run_times": {"this_property": ["Our DFT code, r²SCAN single point with Bader charges (20 atoms, 150 k-points): 22 s on 16 vCPUs (Intel Xeon)."]}}